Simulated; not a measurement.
{"formula": "Sr2PtSi2", "space_group": "C2/m", "property": "relaxed structure and formation energy", "method": {"name": "r²SCAN", "program": "dft", "known_error": "On alloys and other crystals with few anions or none in our tests, it missed measured formation enthalpies by 0.05 eV per atom and volumes by 1.5% on average. Its competing phases and elements may have used any of our builds. Put on one zero, their energies agreed within 0.13 meV per atom in nine of ten, but about one magnetic run in fifty ended in another state."}, "notes": ["The values with spin–orbit coupling rest on a further run, with no atom moved. All the others leave it out.", "The hull is built from a list of measured and predicted phases of these elements, in the same method. Most of those were relaxed by a learned potential and then loosely by DFT, which in a few left the potential's cell as it was.", "In our tests the cohesive energies of 22 transition metals missed by 0.4 eV per atom on average, and a compound carries its elements' errors in proportion.", "The states at the Fermi level are averaged over about 0.1 eV.", "A label such as Sr1 counts that element's sites, in the structure's order.", "The formation energy is relative to fcc Sr (ferromagnetic in r²SCAN, unlike the real metal; the moments lower that metal by about 8 meV per Sr atom), fcc Pt and diamond Si.", "Our list of phases has no other structure of this formula, so none was compared."], "caution": "Some of these results are doubtful; see the notes after them.", "structure": {"cell": {"a": 11.711, "b": 4.37, "c": 10.8, "beta": 118.05}, "sites": [["Sr", "4i", -0.0044, 0, 0.334], ["Sr", "4i", 0.1894, 0, 0.1054], ["Pt", "4i", 0.2895, 0, 0.6618], ["Si", "4i", 0.3021, 0, 0.4375], ["Si", "4i", 0.4987, 0, 0.1134]], "relaxed_in": "r²SCAN", "before_relaxation": {"source": "a guess, made by putting other elements into a known structure and scaling its cell", "space_group": "C2/m", "cell": {"a": 10.995, "b": 4.509, "c": 10.826, "beta": 118.89}, "sites": [["Sr", "4i", 0.0035, 0, 0.3231], ["Sr", "4i", 0.1914, 0, 0.1099], ["Pt", "4i", 0.2708, 0, 0.6488], ["Si", "4i", 0.3567, 0, 0.4471], ["Si", "4i", 0.4916, 0, 0.113]]}}, "values": {"formation_energy_eV_per_atom": -0.744, "energy_above_hull_meV_per_atom": 132, "cohesive_energy_eV_per_atom": 4.47, "band_gap_eV": 0.0, "states_at_fermi_level_per_eV_per_atom": 0.48, "unenhanced_sommerfeld_coefficient_mJ_per_K2_per_mol_of_atoms": 1.12, "density_g_per_cm3": 5.81, "volume_Å3_per_atom": 24.39, "magnetic_order": "none", "formation_energy_with_spin_orbit_eV_per_atom": -0.739, "band_gap_with_spin_orbit_eV": 0.0, "states_at_fermi_level_with_spin_orbit_per_eV_per_atom": 0.48, "dimensions_of_bonding": 3, "is_polar": false, "nearest_neighbours_Å": {"Pt–Si": 2.45, "Si–Si": 2.46, "Sr–Si": 3.16}, "neighbours": {"Sr1": "7 Si at 3.22 to 3.68 Å, 4 Pt (2 at 3.32, 1 at 3.36 and 1 at 3.59 Å) and 3 Sr (1 at 3.54 and 2 at 3.92 Å)", "Sr2": "6 Si at 3.16 to 3.58 Å, 2 Pt at 3.25 Å and 5 Sr (2 at 3.87 and 3 at 3.92 Å)", "Pt": "4 Si (2 at 2.45, 1 at 2.50 and 1 at 2.53 Å) and 5 Sr (2 at 3.25, 2 at 3.32 and 1 at 3.36 Å)", "Si1": "3 Pt (2 at 2.45 and 1 at 2.50 Å), 2 Si at 3.10 Å and 6 Sr at 3.19 to 3.68 Å", "Si2": "1 Si at 2.46 Å, 1 Pt at 2.53 Å (Si–Si–Pt 119°) and 7 Sr at 3.16 to 3.58 Å"}, "shortest_distances_of_other_pairs_Å": {"Pt–Pt": 3.85}, "lowest_mixture_of_other_formulas": [{"formula": "SrPtSi", "space_group": "P2_13", "share_of_atoms": 0.6, "formation_energy_eV_per_atom": -1.095, "structure_is_from": "the Materials Project"}, {"formula": "SrSi", "space_group": "Cmcm", "share_of_atoms": 0.4, "formation_energy_eV_per_atom": -0.547, "structure_is_from": "the Materials Project"}], "energy_above_that_mixture_meV_per_atom": 132}, "notes_on_the_results": {"notes": ["DFT reaches this structure both by itself and after a learned potential has taken the relaxation's first steps. No distortion of lower symmetry was looked for, except any that an order of spins or orbitals brings, so the crystal may be unstable against one.", "The crystal's relaxation moved far from the starting structure.", "No moments survive from a start with parallel spins."]}, "run_times": {"relaxation_and_ground_state": ["The learned potential PET-MAD, first guess at the structure, which DFT may not use (10 atoms): 13 s on 4 vCPUs (AMD EPYC).", "r²SCAN single point, 3 runs (10 atoms): from 12 s (144 k-points, light settings) to 15 s (50 k-points, spin-polarised) on 4 vCPUs (AMD EPYC), summing to 42 s.", "r²SCAN single point, 2 runs (10 atoms): 8 s (144 k-points, spin-polarised, light settings) and 12 s (432 k-points) on 16 vCPUs (AMD EPYC).", "r²SCAN relaxation, 3 runs (10 atoms): from 8 s (72 k-points, 4 steps) to 13 s (196 k-points, 7 steps) on 16 vCPUs (AMD EPYC), summing to 33 s.", "r²SCAN single point with band energies (10 atoms, 200 k-points, bands at 276 k-points): 12 s on 16 vCPUs (AMD EPYC).", "r²SCAN single point with density of states (10 atoms, 100 k-points, 800-point k-mesh for the density of states): 10 s on 16 vCPUs (AMD EPYC).", "r²SCAN+SOC single point with density of states (10 atoms, 100 k-points, 800-point k-mesh for the density of states): 38 s on 16 vCPUs (AMD EPYC).", "Together these used 34 vCPU-minutes."]}}